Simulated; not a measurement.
{"material": "amorphous Sb₂Te", "nominal_atomic_percent": {"Sb": 66.67, "Te": 33.33}, "how_its_cells_were_made": "A learned potential (a NEP) cooled 6 melts of about 99 atoms (starting temperature 1200 K) at 2.1 K/ps, under 0.3 GPa, and another, PET-MAD, annealed them. VASP, in r²SCAN+rVV10 without spin, then relaxed each glass's atoms and volume at 0 K. The melts were cooled under a load, which was chosen to bring six trial glasses near their measured densities. So fast a quench leaves more disorder than a real glass has, and the composition may really crystallise or unmix.", "cell": "Number 1 of 2. One cell's values scatter about the glass's.", "atoms_in_the_cell": {"Sb": 66, "Te": 33}, "structure": {"method": "A learned potential's quench, last relaxed in r²SCAN+rVV10 by our DFT code.", "cubic_cell_side_angstrom": 14.956, "positions_angstrom": {"Sb": [[9.85, 1.22, 2.12], [8.5, 13.9, 3.32], [8.12, 4.02, 10.44], [9.65, 5.38, 5.73], [9.38, 9.21, 2.69], [12.67, 2.99, 3.02], [9.09, 13.37, 6.8], [2.43, 5.9, 0.59], [8.69, 4.4, 14.56], [10.46, 6.49, 9.26], [4.2, 7.66, 2.66], [7.07, 1.44, 9.43], [12.95, 12.67, 8.9], [10.98, 4.91, 1.6], [1.58, 0.94, 11.29], [9.93, 8.79, 11.05], [8.88, 6.38, 3.18], [5.59, 10.99, 2.3], [14.4, 0.15, 8.28], [12.49, 13.81, 11.49], [13.93, 10.76, 4.59], [9.68, 13.29, 11.2], [0.13, 7.41, 2.27], [2.17, 3.49, 2.22], [12.58, 1.81, 9.79], [6.79, 13.36, 1.02], [6.47, 6.3, 1.24], [3.26, 12.62, 13.07], [12.84, 3.95, 7.71], [13.62, 2.21, 14.15], [1.55, 9.59, 3.62], [0.2, 11.21, 10.01], [3.49, 5.65, 11.26], [3.25, 11.01, 7.26], [3.95, 5.45, 4.54], [8.51, 7.48, 7.36], [6.89, 10.3, 8.77], [1.71, 5.01, 8.15], [5.68, 0.73, 4.15], [0.34, 3.05, 6.45], [1.03, 5.81, 12.99], [2.04, 7.01, 6.13], [12.51, 8.07, 7.9], [6.98, 8.71, 11.21], [9.67, 11.11, 8.65], [4.99, 3.81, 7.18], [10.92, 14.54, 14.93], [6.27, 12.69, 10.29], [13.56, 11.7, 1.78], [4.25, 8.22, 7.59], [3.37, 0.09, 7.82], [14.57, 2.99, 11.51], [1.01, 8.73, 13.0], [3.0, 2.23, 13.38], [13.52, 5.07, 14.81], [4.19, 2.29, 9.48], [1.15, 1.37, 0.49], [12.81, 11.39, 13.11], [1.99, 13.76, 3.14], [7.49, 2.06, 0.79], [4.72, 6.66, 13.77], [1.46, 11.48, 1.43], [13.49, 0.18, 5.49], [12.04, 5.4, 12.34], [0.0, 4.6, 3.95], [12.45, 6.26, 5.63]], "Te": [[5.84, 13.66, 7.4], [6.63, 3.33, 3.21], [9.79, 12.26, 1.34], [0.7, 13.8, 13.07], [3.24, 1.6, 5.33], [6.6, 11.03, 12.75], [7.52, 8.88, 0.52], [4.52, 0.16, 1.61], [10.03, 11.11, 13.19], [6.42, 3.92, 12.64], [10.38, 9.61, 6.34], [11.55, 13.08, 5.26], [11.36, 2.34, 5.45], [3.51, 9.14, 14.48], [10.2, 7.21, 13.42], [13.25, 9.34, 11.11], [7.43, 2.39, 6.78], [10.45, 3.03, 12.71], [14.35, 6.03, 9.38], [0.63, 12.92, 5.6], [8.57, 0.05, 13.11], [13.44, 14.49, 2.01], [0.71, 9.75, 7.65], [5.93, 7.49, 5.06], [4.26, 12.55, 4.4], [13.87, 8.68, 0.02], [7.52, 10.6, 4.37], [12.49, 8.05, 3.4], [6.31, 5.75, 8.92], [3.4, 12.3, 10.14], [9.93, 0.33, 8.67], [4.78, 0.07, 12.99], [2.98, 8.18, 10.33]]}}, "density": {"method": "The volume that VASP's r²SCAN+rVV10 gave after the learned potential's quench.", "known_error": "It was about 4% under the measured density in 32 chalcogenide glasses and films.", "g_per_cm3": 6.08}, "thermal_conductivity": {"method": "Calculated by the harmonic theory of Allen and Feldman, in r²SCAN+rVV10 without spin, by our plane-wave PAW DFT code. That relaxed the cell's atoms again at its volume, to 0.003 eV/Å, and found its force constants by perturbation theory, at 300 eV and Γ. They were interpolated to 4×4×4 wavevectors. The long-ranged forces of the Born charges are left out in this cell, where the filled and empty levels at that k-point, which may be a defect's, lie within 0.5 eV, and the levels there are smeared by 0.05 eV. A mode's diffusivity sums its couplings to the others by the heat flux, and we gave that sum's delta function a Gaussian's standard deviation of 0.28 meV, which is four spacings of the lower half of the modes. The modes have Bose–Einstein statistics, and the structure is frozen at every temperature. Anharmonicity, the long free paths of sound waves, any electrons' heat and a film's interfaces are left out.", "known_error": "It usually reads low, and it failed its check on changes. For about 35 chalcogenide glasses and films at room temperature, it gave a median of about 0.75 of the measured value, and 0.6 to 1.15 for eight in ten. Most bulk selenides read about 0.7, as did Ge₂Sb₂Te₅, the best-measured film, while one laboratory's films and two Te-rich glasses mostly read high. It followed the changes among bulk Ge–Ga–Se glasses, but among like tellurides it did worse than assuming none. Other temperatures are unchecked, and many such glasses soften or crystallise below 600 K.", "at_300_k_w_per_m_k": 0.163, "along_x_y_and_z_at_300_k_w_per_m_k": [0.161, 0.164, 0.163], "by_temperature_w_per_m_k": {"100 K": 0.152, "150 K": 0.158, "200 K": 0.161, "250 K": 0.162, "300 K": 0.163, "400 K": 0.163, "500 K": 0.164, "600 K": 0.164}}, "notes_on_the_results": {"remarks": ["2 of the 6 melts showed Bragg peaks at first, and ended amorphous only when cooled again, faster.", "4 of the 6 melts ended with crystallites or stacked layers, and are left out."]}, "run_times": ["r²SCAN+rVV10 relaxation, perturbation theory and Allen–Feldman sums in our DFT code (99 atoms): 3,100 s on 16 vCPUs (AMD EPYC)."]}